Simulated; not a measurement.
{"formula": "C6O3N6", "space_group": "P6_3/m", "property": "effective masses", "method": {"name": "r²SCAN+rVV10 without spin–orbit coupling or phonons, as the bare bands' conductivity masses, averaged over each edge's carriers at 300 K", "program": "The DFT code and BoltzTraP2 26.3.1"}, "notes": ["A carrier's mass is the harmonic mean over directions.", "The distance to the next band is the least at one k-point, among the states within 0.1 eV of the edge.", "Values are capped at 50 mₑ. A heavier mass is only rough, and the interpolation's noise can make it far too light.", "The remaining notes are on the crystal's structure and ground state.", "In a crystal of molecules, the gap in r²SCAN+rVV10 was typically 35 to 45% narrower than by G₀W₀ in our tests."], "caution": "Some of these results are doubtful; see the notes after them.", "values": {"electron_mass_mₑ": 3.1, "electron_masses_by_direction_mₑ": {"in the ab plane": 2.6, "along c": 5.3}, "electron_density_of_states_mass_mₑ": 5.0, "effective_density_of_conduction_states_at_300_K_per_cm3": 2.8e+20, "conduction_bottom_at": "K", "distance_to_the_next_conduction_band_eV": 0.27, "hole_mass_mₑ": 31, "hole_masses_by_direction_mₑ": {"in the ab plane": "over 50", "along c": 16}, "hole_density_of_states_mass_mₑ": 30, "effective_density_of_valence_states_at_300_K_per_cm3": 4.1e+21, "valence_top_at": "A", "distance_to_the_next_valence_band_eV": 0.0}, "structure": {"cell": {"a": 9.053, "c": 5.342}, "sites": [["C", "6h", 0.1486, 0.5279, 0.25], ["C", "6h", 0.2044, 0.7095, 0.25], ["O", "6h", -0.0017, 0.4148, 0.25], ["N", "6h", 0.0835, 0.7497, 0.25], ["N", "6h", 0.2156, 0.1968, 0.25]], "relaxed_in": "r²SCAN+rVV10", "starting_structure": "a measured one from the Crystallography Open Database"}, "ground_state": {"method": "r²SCAN+rVV10", "program": "dft", "energy_above_hull_meV_per_atom": 507, "magnetic_order": "none"}, "notes_on_the_results": {"notes": ["Holes, whose edge lies at A: 60 mₑ in the ab plane and 15.8 along c, with a harmonic mean of 31.0. Their density-of-states mass, with all bands and valleys, is 29.9 mₑ. Two bands meet at the edge, to within 5 meV.", "HSE06 puts the valence top at M, so the holes' masses may differ from these."], "on_the_method": {"known_error": "We have no test on crystals of molecules or on bands as narrow as its electrons' and holes', whose masses depend strongly on the functional, and whose real carriers often hop as small polarons."}}, "run_times": {"this_property": ["r²SCAN+rVV10 single point with band energies, 5 runs (30 atoms, 45 k-points): from 6 s (bands at 25 k-points) to 24 s (bands at 320 k-points) on 16 vCPUs (AMD EPYC), summing to 71 s.", "BoltzTraP2, band interpolation and Boltzmann transport (30 atoms, 8 bands, 230 irreducible k-points): 4 s on 4 vCPUs (AMD EPYC).", "Together these used 19 vCPU-minutes."]}}